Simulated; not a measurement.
{"formula": "PdAg2Ga8", "space_group": "C2/m", "property": "Bader charges", "method": {"name": "r²SCAN, with Bader's analysis of the density", "program": "our DFT code", "known_error": "In our tests on over 100 crystals, our DFT code's and VASP's mean charges of an element differed by 0.01 e in the median, and by about 0.3 e at most, in perchlorates, where our DFT code's match a calculation with all the electrons."}, "notes": ["Sites are numbered by element in the order of the structure's list, and are given only where an element's atoms differ by 0.05 e or more.", "A Bader charge is not an oxidation state: in a salt it's usually smaller, and in an alloy it also counts how the atoms share the space.", "Our own script averages the atoms' charges, and gives any maximum of the density on a bond between two like atoms of a non-metal or metalloid to those atoms.", "Electrons between the atoms, as in an electride, count as an atom's unless the density has a maximum there."], "structure": {"cell": {"a": 17.097, "b": 4.282, "c": 5.379, "beta": 95.84}, "sites": [["Pd", "2a", 0, 0, 0], ["Ag", "4i", 0.3166, 0, 0.4391], ["Ga", "4i", 0.1301, 0, 0.8076], ["Ga", "4i", 0.1216, 0, 0.3114], ["Ga", "4i", 0.2929, 0, 0.9193], ["Ga", "4i", 0.5114, 0, 0.7348]], "relaxed_in": "r²SCAN", "starting_structure": "a calculated one from the Alexandria database"}, "values": {"mean_charges_e": {"Pd": -0.87, "Ag": -0.25, "Ga": 0.17}, "charges_of_unlike_sites_e": {"Ga1": 0.1, "Ga2": 0.23, "Ga3": 0.05, "Ga4": 0.3}, "mean_basin_volumes_Å3": {"Pd": 19.9, "Ag": 19.5, "Ga": 17.1}}, "ground_state": {"method": "r²SCAN", "program": "our DFT code", "energy_above_hull_meV_per_atom": 74, "magnetic_order": "none"}, "run_times": {"this_property": ["Our DFT code, r²SCAN single point with Bader charges (11 atoms, 480 k-points): 22 s on 16 vCPUs (AMD EPYC)."]}}